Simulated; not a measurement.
{"series": "Ions by the loss of H from FeH(CO)ₙ, in the gas", "what_changes": "the number of CO ligands, n", "about": "These values are gathered from the members' own records, and the series may have further members that aren't given here. A pair of members is compared in the methods that have both. The methods disagree on it if two put it in opposite orders, each by more than any stated margin, and it's otherwise too close to tell if one is within that margin. Signs are counted likewise. A percentage is null where the mean size is within the margin. Agreement between methods doesn't show that they're right.", "quantities": [{"quantity": "the threshold at 0 K of dissociative attachment, with the electron on what is lost, in eV", "methods_and_checks": ["A threshold is the least energy that an electron has to bring for the parts at rest, with no barrier or resonance calculated, and a negative one means that the step gives out energy. Single points in PySCF, in a triple-zeta basis with diffuse functions (quadruple zeta for CCSD(T)), on ωB97X-D3(BJ) structures, with a shared spin–orbit shift and, unless the value is vertical, zero-point energy. A member may never have been made. Each ion has the lowest form that any start reached. Other isomers weren't searched for, and may lie lower. Thresholds of attachment aren't checked against measurements."], "members": [{"member": "e⁻ + FeH → Fe + H⁻", "note": "In the reference determinant of CCSD(T), FeH is a mixture of spins (⟨S²⟩ is 4.38, against 3.75 for a pure quartet), which makes CCSD(T) and B2GP-PLYP-D3(BJ) less sure.", "ωB97M-V": 1.3, "PBE0-D3(BJ)": 1.43, "r²SCAN-D4": 1.63, "B2GP-PLYP-D3(BJ)": 1.01, "CCSD(T)": 1.05}, {"member": "e⁻ + FeH(CO) → Fe(CO) + H⁻", "note": "The methods disagree on the spin of Fe(CO): in CCSD(T) the triplet, at the anion's structure, is 0.06 eV below the relaxed quintet that is given, in electronic energy. The methods disagree on the spin of Fe(CO): the triplet is lower in ωB97M-V, by up to 0.18 eV. The relaxed Fe(CO) is taken as the quintet in every method. In the reference determinant of B2GP-PLYP-D3(BJ), FeH(CO) is a mixture of spins (⟨S²⟩ is 4.07, against 3.75 for a pure quartet), which makes B2GP-PLYP-D3(BJ) less sure.", "ωB97M-V": 2.51, "PBE0-D3(BJ)": 2.47, "r²SCAN-D4": 2.43, "B2GP-PLYP-D3(BJ)": 2.64, "CCSD(T)": 2.51}, {"member": "e⁻ + FeH(CO)2 → Fe(CO)2 + H⁻", "note": "The methods disagree on the spin of FeH(CO)2: the doublet is lower in r²SCAN-D4 and B2GP-PLYP-D3(BJ), by up to 0.33 eV. The relaxed FeH(CO)2 is taken as the quartet in every method. The double hybrid lies 0.63 eV outside the other functionals' range for this value. Either side may be wrong, as where one determinant describes a species badly. Its own record has more doubts.", "ωB97M-V": 1.72, "PBE0-D3(BJ)": 1.81, "r²SCAN-D4": 1.85, "B2GP-PLYP-D3(BJ)": 1.09, "CCSD(T)": 1.5}, {"member": "e⁻ + FeH(CO)3 → Fe(CO)3 + H⁻", "note": "In the reference determinant of CCSD(T), Fe(CO)3 is a mixture of spins (⟨S²⟩ is 2.20, against 2.00 for a pure triplet), which makes CCSD(T) and B2GP-PLYP-D3(BJ) less sure.", "ωB97M-V": 1.9, "PBE0-D3(BJ)": 1.93, "r²SCAN-D4": 1.92, "B2GP-PLYP-D3(BJ)": 2.24, "CCSD(T)": 1.99}, {"member": "e⁻ + FeH(CO)4 → Fe(CO)4 + H⁻", "note": "The methods disagree on the spin of Fe(CO)4: the singlet is lower in B2GP-PLYP-D3(BJ), by up to 1.11 eV. The relaxed Fe(CO)4 is taken as the triplet in every method. The double hybrid lies 0.67 eV outside the other functionals' range for this value. Either side may be wrong, as where one determinant describes a species badly. Its own record has more doubts.", "ωB97M-V": 1.82, "PBE0-D3(BJ)": 1.88, "r²SCAN-D4": 1.91, "B2GP-PLYP-D3(BJ)": 2.58}], "agreement": {"margin": 0.05, "all methods": {"on_each_member's_sign": {"agree": 5, "disagree": 0}, "on_each_pair's_order": {"agree": 9, "disagree": 1}}, "PBE0-D3(BJ) against ωB97M-V": {"on_each_member's_sign": {"agree": 5, "disagree": 0}, "on_each_pair's_order": {"agree": 9, "disagree": 0, "too_close_to_tell": 1}, "mean_difference": 0.054, "mean_absolute_difference_as_percent_of_the_mean_size": 3.8, "mean_absolute_difference_in_changes_between_members_as_percent_of_their_mean_size": 15.4}, "r²SCAN-D4 against ωB97M-V": {"on_each_member's_sign": {"agree": 5, "disagree": 0}, "on_each_pair's_order": {"agree": 9, "disagree": 0, "too_close_to_tell": 1}, "mean_difference": 0.098, "mean_absolute_difference_as_percent_of_the_mean_size": 7.0, "mean_absolute_difference_in_changes_between_members_as_percent_of_their_mean_size": 35.8}, "B2GP-PLYP-D3(BJ) against ωB97M-V": {"on_each_member's_sign": {"agree": 5, "disagree": 0}, "on_each_pair's_order": {"agree": 9, "disagree": 1}, "mean_difference": 0.062, "mean_absolute_difference_as_percent_of_the_mean_size": 23.2, "mean_absolute_difference_in_changes_between_members_as_percent_of_their_mean_size": 131.2}, "CCSD(T) against ωB97M-V": {"on_each_member's_sign": {"agree": 4, "disagree": 0}, "on_each_pair's_order": {"agree": 6, "disagree": 0}, "mean_difference": -0.095, "mean_absolute_difference_as_percent_of_the_mean_size": 7.5, "mean_absolute_difference_in_changes_between_members_as_percent_of_their_mean_size": 32.5}}}, {"quantity": "the threshold at 0 K of dissociative ionisation, in eV", "methods_and_checks": ["A threshold is the least energy that an electron has to bring for the parts at rest, with no barrier or resonance calculated, and a negative one means that the step gives out energy. Single points in PySCF, in a triple-zeta basis with diffuse functions (quadruple zeta for CCSD(T)), on ωB97X-D3(BJ) structures, with a shared spin–orbit shift and, unless the value is vertical, zero-point energy. A member may never have been made. Each ion has the lowest form that any start reached. Other isomers weren't searched for, and may lie lower. The check that follows covers only the members that are marked as within it. On 16 measured thresholds of dissociative ionisation (of halomethanes, three hydrides and three carbonyls), ωB97M-V is off by a mean of 0.25 eV (2.1%), which passes the limit of 3% that was set beforehand, as do its trends."], "members": [{"member": "e⁻ + FeH → Fe⁺ + H + 2 e⁻", "note": "The methods disagree on the spin of Fe⁺: the quartet is lower in ωB97M-V, by up to 0.13 eV. The relaxed Fe⁺ is taken as the sextet in every method. ωB97M-V is 0.48 eV from CCSD(T) for this value, so the main value is unsure. Its own record has more doubts.", "ωB97M-V": 10.13, "PBE0-D3(BJ)": 9.67, "r²SCAN-D4": 10.04, "B2GP-PLYP-D3(BJ)": 9.31, "CCSD(T)": 9.65}, {"member": "e⁻ + FeH(CO) → Fe(CO)⁺ + H + 2 e⁻", "note": "In the reference determinant of B2GP-PLYP-D3(BJ), FeH(CO) is a mixture of spins (⟨S²⟩ is 4.07, against 3.75 for a pure quartet), which makes B2GP-PLYP-D3(BJ) less sure.", "ωB97M-V": 9.58, "PBE0-D3(BJ)": 9.76, "r²SCAN-D4": 10.17, "B2GP-PLYP-D3(BJ)": 9.75, "CCSD(T)": 9.92}, {"member": "e⁻ + FeH(CO)2 → Fe(CO)2⁺ + H + 2 e⁻", "note": "The methods disagree on the spin of FeH(CO)2: the doublet is lower in r²SCAN-D4 and B2GP-PLYP-D3(BJ), by up to 0.33 eV. The relaxed FeH(CO)2 is taken as the quartet in every method. In the reference determinant of B2GP-PLYP-D3(BJ), FeH(CO)2 is a mixture of spins (⟨S²⟩ is 4.09, against 3.75 for a pure quartet), which makes B2GP-PLYP-D3(BJ) less sure.", "ωB97M-V": 8.76, "PBE0-D3(BJ)": 8.8, "r²SCAN-D4": 9.17, "B2GP-PLYP-D3(BJ)": 8.43, "CCSD(T)": 8.87}, {"member": "e⁻ + FeH(CO)3 → Fe(CO)3⁺ + H + 2 e⁻", "note": "ωB97M-V is 0.59 eV from CCSD(T) for this value, so the main value is unsure. CCSD(T) is unsure, since its triples move it by 1.01 eV for this value.", "ωB97M-V": 9.28, "PBE0-D3(BJ)": 9.56, "r²SCAN-D4": 10.43, "B2GP-PLYP-D3(BJ)": 10.06, "CCSD(T)": 9.88}, {"member": "e⁻ + FeH(CO)4 → Fe(CO)4⁺ + H + 2 e⁻", "note": "The methods disagree on the spin of Fe(CO)4⁺: the quartet is lower in ωB97M-V, by up to 0.05 eV. The relaxed Fe(CO)4⁺ is taken as the doublet in every method.", "ωB97M-V": 9.53, "PBE0-D3(BJ)": 9.75, "r²SCAN-D4": 10.33, "B2GP-PLYP-D3(BJ)": 10.64}], "agreement": {"margin": 0.05, "all methods": {"on_each_member's_sign": {"agree": 5, "disagree": 0}, "on_each_pair's_order": {"agree": 4, "disagree": 5, "too_close_to_tell": 1}}, "PBE0-D3(BJ) against ωB97M-V": {"on_each_member's_sign": {"agree": 5, "disagree": 0}, "on_each_pair's_order": {"agree": 7, "disagree": 2, "too_close_to_tell": 1}, "mean_difference": 0.052, "mean_absolute_difference_as_percent_of_the_mean_size": 2.5, "mean_absolute_difference_in_changes_between_members_as_percent_of_their_mean_size": 54.6}, "r²SCAN-D4 against ωB97M-V": {"on_each_member's_sign": {"agree": 5, "disagree": 0}, "on_each_pair's_order": {"agree": 4, "disagree": 5, "too_close_to_tell": 1}, "mean_difference": 0.572, "mean_absolute_difference_as_percent_of_the_mean_size": 6.4, "mean_absolute_difference_in_changes_between_members_as_percent_of_their_mean_size": 94.4}, "B2GP-PLYP-D3(BJ) against ωB97M-V": {"on_each_member's_sign": {"agree": 5, "disagree": 0}, "on_each_pair's_order": {"agree": 5, "disagree": 4, "too_close_to_tell": 1}, "mean_difference": 0.182, "mean_absolute_difference_as_percent_of_the_mean_size": 6.8, "mean_absolute_difference_in_changes_between_members_as_percent_of_their_mean_size": 163.5}, "CCSD(T) against ωB97M-V": {"on_each_member's_sign": {"agree": 4, "disagree": 0}, "on_each_pair's_order": {"agree": 3, "disagree": 2, "too_close_to_tell": 1}, "mean_difference": 0.143, "mean_absolute_difference_as_percent_of_the_mean_size": 4.1, "mean_absolute_difference_in_changes_between_members_as_percent_of_their_mean_size": 78.7}}}, {"quantity": "the threshold at 0 K of dissociative attachment, with the electron on what remains, in eV", "methods_and_checks": ["A threshold is the least energy that an electron has to bring for the parts at rest, with no barrier or resonance calculated, and a negative one means that the step gives out energy. Single points in PySCF, in a triple-zeta basis with diffuse functions (quadruple zeta for CCSD(T)), on ωB97X-D3(BJ) structures, with a shared spin–orbit shift and, unless the value is vertical, zero-point energy. A member may never have been made. Each ion has the lowest form that any start reached. Other isomers weren't searched for, and may lie lower. Thresholds of attachment aren't checked against measurements."], "members": [{"member": "e⁻ + FeH → Fe⁻ + H", "note": "In the reference determinant of CCSD(T), FeH is a mixture of spins (⟨S²⟩ is 4.38, against 3.75 for a pure quartet), which makes CCSD(T) and B2GP-PLYP-D3(BJ) less sure.", "ωB97M-V": 1.95, "PBE0-D3(BJ)": 1.78, "r²SCAN-D4": 1.84, "B2GP-PLYP-D3(BJ)": 1.45, "CCSD(T)": 1.85}, {"member": "e⁻ + FeH(CO) → Fe(CO)⁻ + H", "note": "In the reference determinant of B2GP-PLYP-D3(BJ), FeH(CO) is a mixture of spins (⟨S²⟩ is 4.07, against 3.75 for a pure quartet), which makes B2GP-PLYP-D3(BJ) less sure. In ωB97M-V, Fe(CO)⁻ is a mixture of spins (⟨S²⟩ is 4.17, against 3.75 for a pure quartet), and no energy is corrected for that.", "ωB97M-V": 2.31, "PBE0-D3(BJ)": 2.21, "r²SCAN-D4": 2.22, "B2GP-PLYP-D3(BJ)": 2.42, "CCSD(T)": 2.03}, {"member": "e⁻ + FeH(CO)2 → Fe(CO)2⁻ + H", "note": "The methods disagree on the spin of FeH(CO)2: the doublet is lower in r²SCAN-D4 and B2GP-PLYP-D3(BJ), by up to 0.33 eV. The relaxed FeH(CO)2 is taken as the quartet in every method. The methods disagree on the spin of Fe(CO)2⁻: the quartet is lower in r²SCAN-D4, by up to 0.31 eV. The relaxed Fe(CO)2⁻ is taken as the doublet in every method. Its own record has more doubts.", "ωB97M-V": 1.61, "PBE0-D3(BJ)": 1.36, "r²SCAN-D4": 1.3, "B2GP-PLYP-D3(BJ)": 1.45, "CCSD(T)": 1.38}, {"member": "e⁻ + FeH(CO)3 → Fe(CO)3⁻ + H", "note": "The methods disagree on the spin of Fe(CO)3⁻: the quartet is lower in B2GP-PLYP-D3(BJ), by up to 0.21 eV. The relaxed Fe(CO)3⁻ is taken as the doublet in every method. In the reference determinant of CCSD(T), Fe(CO)3⁻ is a mixture of spins (⟨S²⟩ is 1.29, against 0.75 for a pure doublet), which makes CCSD(T) and B2GP-PLYP-D3(BJ) less sure.", "ωB97M-V": 1.3, "PBE0-D3(BJ)": 0.93, "r²SCAN-D4": 0.68, "B2GP-PLYP-D3(BJ)": 1.27, "CCSD(T)": 0.97}, {"member": "e⁻ + FeH(CO)4 → Fe(CO)4⁻ + H", "note": "In the reference determinant of B2GP-PLYP-D3(BJ), Fe(CO)4⁻ is a mixture of spins (⟨S²⟩ is 1.73, against 0.75 for a pure doublet), which makes B2GP-PLYP-D3(BJ) less sure.", "ωB97M-V": 0.65, "PBE0-D3(BJ)": 0.28, "r²SCAN-D4": 0.01, "B2GP-PLYP-D3(BJ)": 1.01}], "agreement": {"margin": 0.05, "all methods": {"on_each_member's_sign": {"agree": 4, "disagree": 0, "too_close_to_tell": 1}, "on_each_pair's_order": {"agree": 9, "disagree": 0, "too_close_to_tell": 1}}, "PBE0-D3(BJ) against ωB97M-V": {"on_each_member's_sign": {"agree": 5, "disagree": 0}, "on_each_pair's_order": {"agree": 10, "disagree": 0}, "mean_difference": -0.252, "mean_absolute_difference_as_percent_of_the_mean_size": 16.1, "mean_absolute_difference_in_changes_between_members_as_percent_of_their_mean_size": 18.6}, "r²SCAN-D4 against ωB97M-V": {"on_each_member's_sign": {"agree": 4, "disagree": 0, "too_close_to_tell": 1}, "on_each_pair's_order": {"agree": 10, "disagree": 0}, "mean_difference": -0.354, "mean_absolute_difference_as_percent_of_the_mean_size": 22.6, "mean_absolute_difference_in_changes_between_members_as_percent_of_their_mean_size": 40.6}, "B2GP-PLYP-D3(BJ) against ωB97M-V": {"on_each_member's_sign": {"agree": 5, "disagree": 0}, "on_each_pair's_order": {"agree": 9, "disagree": 0, "too_close_to_tell": 1}, "mean_difference": -0.044, "mean_absolute_difference_as_percent_of_the_mean_size": 14.8, "mean_absolute_difference_in_changes_between_members_as_percent_of_their_mean_size": 50.1}, "CCSD(T) against ωB97M-V": {"on_each_member's_sign": {"agree": 4, "disagree": 0}, "on_each_pair's_order": {"agree": 6, "disagree": 0}, "mean_difference": -0.235, "mean_absolute_difference_as_percent_of_the_mean_size": 13.1, "mean_absolute_difference_in_changes_between_members_as_percent_of_their_mean_size": 22.0}}}]}